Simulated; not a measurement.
{"material": "amorphous B₀.₆La₀.₄O₀.₉₁N₀.₃₉ on monolayer WSe₂", "family": "amorphous insulators on monolayer channels", "design": {"channel": "WSe2", "host": "B", "guest": "La", "share": 0.4, "nitrogen": 0.3}, "what": "one cell of amorphous B₀.₆La₀.₄O₀.₉₁N₀.₃₉", "formula": "La20B30N20O45", "method": "Quenched from the melt with the learned potential PET-MAD, which also gave the vibrations, and relaxed with its cell in r²SCAN (our DFT code). The gap with vibrations is from one snapshot, so its difference from the gap at rest is noisy. A gap is at Γ. It passes over one filled level for every 20 anions, and up to as many empty ones that are spread over fewer than ten atoms. The optical permittivity is from r²SCAN in VASP.", "check_against_measurements": {"summary": "This method failed its check, against 20 barriers for holes by photoemission on MoS₂ and WS₂ of one or more layers. A change of insulator was 1.31 eV off (root mean square), where 0.5 was allowed and predicting no change gives 1.28. The values were 1.0 eV off, and the worst, one each of TiO₂ and ZnO, 2.5 eV. Three changes of channel on silica were 0.95 eV off, against 0.57. Six conduction edges by internal photoemission were from 0.4 eV too low to 1.4 eV too high. These figures are from before hydrogen was tethered to the anions in the melt. The channel's gap, which the barrier for electrons subtracts, is unchecked, as are the density, the permittivity and the bonds.", "properties": {}}, "caveats": ["By our own rule, a cell is partly crystallised if its cations' strongest Bragg peak is over half a perfect crystal's. Glassy ones have 0.15 to 0.4 of it, and some lie between.", "The hybrid's gaps of these glasses can miss those of real films by about 2 eV either way. Silica's is 9.9 eV against a measured 8.9 (Afanas'ev and Stesmans, 2000)."], "quench_ps": 15.0, "partly_crystallised": false, "density_g_cm3": 4.614, "optical_permittivity_zz": 3.842, "gap_ev": {"r2scan": 3.661, "hse06": 4.642, "dielectric_dependent_pbe0": 5.477, "dielectric_dependent_pbe0_with_vibrations": 4.993}, "cations": {"B": {"anions_around": 2.967, "median_bond_angstrom": 1.412}, "La": {"anions_around": 7.6, "median_bond_angstrom": 2.555}}, "largest_force_left_ev_angstrom": 0.047, "structure_from_learned_potential": {"lattice_angstrom": [[11.42, 0.0, 0.0], [0.0, 11.42, 0.0], [0.0, 0.0, 11.42]], "sites_fractional": [["O", 0.0082, 0.4162, 0.9], ["O", 0.1708, 0.9782, 0.6482], ["O", 0.4345, 0.5449, 0.2314], ["N", 0.1753, 0.1855, 0.6172], ["B", 0.8888, 0.8975, 0.1687], ["O", 0.1779, 0.1955, 0.8885], ["O", 0.6042, 0.3455, 0.5048], ["B", 0.7133, 0.8642, 0.0421], ["La", 0.0108, 0.2509, 0.7736], ["B", 0.6887, 0.9418, 0.3795], ["N", 0.6104, 0.896, 0.977], ["B", 0.7321, 0.3542, 0.1689], ["B", 0.899, 0.4228, 0.5495], ["La", 0.5991, 0.5754, 0.1074], ["B", 0.111, 0.2158, 0.5083], ["O", 0.582, 0.418, 0.6985], ["B", 0.0876, 0.9297, 0.2549], ["La", 0.0011, 0.3029, 0.2785], ["B", 0.4191, 0.2753, 0.0294], ["B", 0.3301, 0.8021, 0.6085], ["O", 0.5969, 0.6115, 0.8971], ["N", 0.3197, 0.1014, 0.7553], ["O", 0.8398, 0.9121, 0.6759], ["O", 0.9285, 0.7872, 0.1212], ["B", 0.2489, 0.3767, 0.3876], ["B", 0.6153, 0.4302, 0.5859], ["O", 0.399, 0.1126, 0.3911], ["N", 0.5756, 0.6883, 0.6928], ["O", 0.2597, 0.6366, 0.2949], ["N", 0.751, 0.106, 0.7147], ["O", 0.431, 0.1906, 0.1195], ["B", 0.0492, 0.5309, 0.8948], ["O", 0.0703, 0.5892, 0.1174], ["La", 0.4754, 0.3407, 0.2897], ["La", 0.2227, 0.0806, 0.0675], ["O", 0.9328, 0.538, 0.5524], ["La", 0.4469, 0.7705, 0.8658], ["B", 0.847, 0.0209, 0.7321], ["N", 0.5107, 0.9982, 0.8066], ["O", 0.1444, 0.9453, 0.3621], ["O", 0.6706, 0.4215, 0.2577], ["N", 0.1783, 0.3241, 0.4819], ["O", 0.9642, 0.6178, 0.8836], ["N", 0.8157, 0.2644, 0.1895], ["B", 0.6407, 0.6281, 0.7867], ["La", 0.8058, 0.4598, 0.9068], ["O", 0.5928, 0.1645, 0.3443], ["La", 0.9723, 0.9488, 0.475], ["N", 0.7661, 0.9927, 0.447], ["N", 0.9442, 0.0483, 0.8079], ["La", 0.5115, 0.2139, 0.7318], ["La", 0.2639, 0.5157, 0.1029], ["B", 0.2918, 0.1893, 0.8541], ["La", 0.1129, 0.768, 0.9993], ["O", 0.0218, 0.759, 0.5223], ["La", 0.3474, 0.9079, 0.381], ["O", 0.8172, 0.2482, 0.8712], ["O", 0.4135, 0.8817, 0.5844], ["N", 0.9629, 0.9514, 0.2513], ["O", 0.6546, 0.693, 0.2779], ["B", 0.7429, 0.1555, 0.8365], ["B", 0.3738, 0.8273, 0.1126], ["O", 0.6395, 0.544, 0.5396], ["B", 0.386, 0.0109, 0.8275], ["O", 0.2999, 0.7172, 0.5318], ["O", 0.7318, 0.7271, 0.5444], ["N", 0.7814, 0.9416, 0.1166], ["O", 0.7415, 0.7425, 0.0459], ["N", 0.8541, 0.5877, 0.1428], ["N", 0.389, 0.2367, 0.9131], ["O", 0.991, 0.5275, 0.2982], ["La", 0.5852, 0.0505, 0.1536], ["O", 0.7545, 0.5956, 0.7618], ["B", 0.0225, 0.9632, 0.8554], ["B", 0.3801, 0.6398, 0.2898], ["B", 0.8422, 0.7026, 0.1017], ["La", 0.9178, 0.7106, 0.6947], ["N", 0.0733, 0.8581, 0.7993], ["O", 0.6927, 0.3931, 0.0588], ["B", 0.2493, 0.2881, 0.5871], ["La", 0.8894, 0.1199, 0.0443], ["O", 0.3427, 0.4394, 0.4272], ["B", 0.652, 0.6567, 0.5954], ["O", 0.1932, 0.5433, 0.6809], ["B", 0.5993, 0.9985, 0.9022], ["O", 0.8631, 0.3788, 0.4406], ["O", 0.1585, 0.9004, 0.1622], ["O", 0.8877, 0.3503, 0.6427], ["B", 0.2342, 0.566, 0.7943], ["La", 0.4, 0.5333, 0.619], ["O", 0.0163, 0.1692, 0.4587], ["B", 0.2242, 0.0833, 0.6745], ["O", 0.065, 0.1842, 0.1321], ["N", 0.5939, 0.8958, 0.3283], ["La", 0.7907, 0.5701, 0.3705], ["O", 0.3479, 0.3234, 0.6352], ["O", 0.3258, 0.9514, 0.9116], ["La", 0.6292, 0.9219, 0.6226], ["O", 0.0526, 0.9773, 0.9722], ["B", 0.5109, 0.1238, 0.4275], ["O", 0.4328, 0.3885, 0.0672], ["O", 0.2277, 0.3614, 0.2714], ["O", 0.2659, 0.8068, 0.7155], ["B", 0.9749, 0.5694, 0.1843], ["B", 0.567, 0.7695, 0.3105], ["B", 0.1683, 0.8793, 0.7257], ["N", 0.6693, 0.103, 0.9236], ["N", 0.4485, 0.7374, 0.3246], ["O", 0.3542, 0.5912, 0.8035], ["La", 0.7527, 0.204, 0.4905], ["O", 0.3993, 0.9288, 0.1574], ["N", 0.1703, 0.5627, 0.9013], ["N", 0.3485, 0.7296, 0.0562], ["O", 0.5509, 0.1053, 0.5407], ["La", 0.1299, 0.6065, 0.4661]]}, "structure_after_r2scan": {"lattice_angstrom": [[11.323, -0.035, -0.284], [-0.035, 11.556, -0.263], [-0.284, -0.263, 11.298]], "sites_fractional": [["O", 0.9998, 0.4174, 0.9038], ["O", 0.1677, 0.9758, 0.6465], ["O", 0.4287, 0.546, 0.2399], ["N", 0.1728, 0.1819, 0.616], ["B", 0.8893, 0.9076, 0.1751], ["O", 0.1956, 0.2043, 0.8901], ["O", 0.599, 0.3321, 0.5219], ["B", 0.7101, 0.8644, 0.0452], ["La", 0.0158, 0.2484, 0.7831], ["B", 0.6906, 0.9382, 0.3743], ["N", 0.6116, 0.8936, 0.9686], ["B", 0.7337, 0.3568, 0.1586], ["B", 0.8948, 0.424, 0.5595], ["La", 0.5927, 0.5686, 0.1044], ["B", 0.1007, 0.212, 0.5095], ["O", 0.6163, 0.409, 0.7194], ["B", 0.091, 0.959, 0.2681], ["La", 0.0001, 0.2969, 0.2803], ["B", 0.4306, 0.2827, 0.0243], ["B", 0.3381, 0.7925, 0.5932], ["O", 0.5933, 0.6173, 0.8987], ["N", 0.3246, 0.1021, 0.7497], ["O", 0.8429, 0.9029, 0.6729], ["O", 0.9264, 0.7937, 0.1364], ["B", 0.2453, 0.369, 0.3888], ["B", 0.6242, 0.421, 0.601], ["O", 0.4006, 0.1329, 0.3696], ["N", 0.5634, 0.689, 0.6921], ["O", 0.2519, 0.6372, 0.2919], ["N", 0.7579, 0.0974, 0.7057], ["O", 0.4365, 0.2005, 0.1139], ["B", 0.0397, 0.5307, 0.897], ["O", 0.0596, 0.5854, 0.1236], ["La", 0.4728, 0.3449, 0.2928], ["La", 0.2305, 0.0808, 0.0657], ["O", 0.9326, 0.5374, 0.5626], ["La", 0.4327, 0.776, 0.8798], ["B", 0.8544, 0.0137, 0.7274], ["N", 0.514, 0.9928, 0.7932], ["O", 0.1447, 0.987, 0.381], ["O", 0.6662, 0.4181, 0.249], ["N", 0.1758, 0.3121, 0.4775], ["O", 0.9554, 0.6157, 0.885], ["N", 0.8153, 0.2674, 0.181], ["B", 0.6339, 0.6438, 0.7915], ["La", 0.7909, 0.453, 0.8745], ["O", 0.6003, 0.1668, 0.3404], ["La", 0.9776, 0.9447, 0.4847], ["N", 0.772, 0.9874, 0.4449], ["N", 0.9559, 0.0427, 0.8056], ["La", 0.5206, 0.2057, 0.7198], ["La", 0.2506, 0.5055, 0.0998], ["B", 0.3078, 0.1937, 0.8499], ["La", 0.113, 0.765, 0.0171], ["O", 0.0226, 0.7544, 0.5142], ["La", 0.3413, 0.9354, 0.3649], ["O", 0.8217, 0.2415, 0.8698], ["O", 0.4075, 0.8781, 0.5571], ["N", 0.9664, 0.9729, 0.2537], ["O", 0.6336, 0.6882, 0.2924], ["B", 0.7501, 0.1469, 0.8298], ["B", 0.3839, 0.8092, 0.1466], ["O", 0.6352, 0.5314, 0.552], ["B", 0.3921, 0.0136, 0.8188], ["O", 0.3228, 0.6896, 0.5324], ["O", 0.7222, 0.716, 0.5464], ["N", 0.7796, 0.9467, 0.1194], ["O", 0.7306, 0.7453, 0.0647], ["N", 0.8474, 0.6018, 0.1695], ["N", 0.4111, 0.2435, 0.9035], ["O", 0.9917, 0.5148, 0.3037], ["La", 0.5792, 0.0498, 0.1484], ["O", 0.7499, 0.6209, 0.7661], ["B", 0.0342, 0.9572, 0.855], ["B", 0.3689, 0.6447, 0.2743], ["B", 0.8354, 0.7106, 0.1218], ["La", 0.9236, 0.7099, 0.6964], ["N", 0.0888, 0.8545, 0.7989], ["O", 0.7044, 0.4039, 0.0479], ["B", 0.2493, 0.2798, 0.5852], ["La", 0.8887, 0.115, 0.0427], ["O", 0.3359, 0.4381, 0.4352], ["B", 0.6465, 0.6494, 0.6031], ["O", 0.1869, 0.542, 0.6801], ["B", 0.6058, 0.9915, 0.8919], ["O", 0.8555, 0.3781, 0.4486], ["O", 0.1704, 0.9203, 0.1869], ["O", 0.8839, 0.3578, 0.6554], ["B", 0.2276, 0.5657, 0.7978], ["La", 0.4029, 0.524, 0.6332], ["O", 0.994, 0.1741, 0.4703], ["B", 0.2234, 0.0814, 0.6707], ["O", 0.0698, 0.1884, 0.125], ["N", 0.5869, 0.8972, 0.325], ["La", 0.7861, 0.5674, 0.3784], ["O", 0.3508, 0.3167, 0.6358], ["O", 0.3354, 0.9664, 0.9086], ["La", 0.6268, 0.9116, 0.6123], ["O", 0.0597, 0.9704, 0.9762], ["B", 0.5147, 0.1293, 0.4151], ["O", 0.4377, 0.3955, 0.0697], ["O", 0.2257, 0.3551, 0.2691], ["O", 0.2742, 0.8078, 0.6992], ["B", 0.9691, 0.5681, 0.1957], ["B", 0.5559, 0.7767, 0.2952], ["B", 0.1761, 0.877, 0.7192], ["N", 0.6808, 0.0928, 0.9139], ["N", 0.429, 0.757, 0.2626], ["O", 0.3485, 0.5904, 0.8142], ["La", 0.7614, 0.1984, 0.4934], ["O", 0.4039, 0.93, 0.1496], ["N", 0.1623, 0.5619, 0.902], ["N", 0.3295, 0.7344, 0.057], ["O", 0.5467, 0.0945, 0.5265], ["La", 0.1338, 0.5986, 0.4684]]}, "run_times": ["r²SCAN and HSE06 on the channel in our DFT code, 2 runs (3 to 12 atoms): 24 to 45 s each on 16 vCPUs (AMD EPYC, Intel Xeon).", "melt, quench and vibrations of the glass with PET-MAD, 6 runs (115 atoms): 1,435 to 3,580 s each on 4 vCPUs (AMD EPYC, Intel Xeon).", "r²SCAN relaxation of the glass in our DFT code, 6 runs (115 atoms): 233 to 1,239 s each on 16 vCPUs (AMD EPYC, Intel Xeon).", "levels of the glass in our DFT code, once with HSE06 and twice with dielectric-dependent PBE0, 6 runs (115 atoms): 185 to 329 s each on 16 vCPUs (AMD EPYC).", "melt and quench of the film with PET-MAD, 16 runs (150 atoms): 1,401 to 4,315 s each on 4 vCPUs (AMD EPYC, Intel Xeon).", "relaxation of the sheet on the film with PET-MAD and D3, 16 runs (186 atoms): 376 to 852 s each on 4 vCPUs (AMD EPYC, Intel Xeon).", "r²SCAN+rVV10 relaxation of the stack in our DFT code, 16 runs (186 atoms): 89 to 483 s each on 16 vCPUs (AMD EPYC, Intel Xeon)."]}